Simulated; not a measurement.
{"formula": "CaPd2Zn2", "space_group": "I4/mmm", "property": "electric field gradients and quadrupole couplings", "method": {"name": "r²SCAN", "program": "our DFT code", "known_error": "In our tests on 74 crystals, 83 quadrupole couplings of various elements lay typically 10% from the measured ones, and within 25% four times in five, though small ones can be far off."}, "notes": ["The gradients are for atoms at rest. Vzz is the tensor's principal value of largest size. A coupling is the size of eQVzz/h, for the isotope's tabulated quadrupole moment Q (Stone, IAEA, INDC(NDS)-0833, 2021).", "The gradient at Pd is what is left of large parts that cancel. In our repeats of gradients over 0.3 × 10²¹ V/m² that passed our other checks, our DFT code's and VASP's sizes differed by over a quarter at 3 of 36 sites of Pd and 12 of 55 of Pt."], "caution": "Some of these results are doubtful; see the notes after them.", "structure": {"cell": {"a": 4.219, "c": 10.285}, "sites": [["Ca", "2a", 0, 0, 0], ["Pd", "4d", 0, 0.5, 0.25], ["Zn", "4e", 0, 0, 0.3808]], "relaxed_in": "r²SCAN", "starting_structure": "a calculated one from the Alexandria database"}, "values": {"sites": {"Ca": {"Vzz_1e21_V_per_m2": -1.63, "asymmetry": 0.0, "isotope": "43Ca", "quadrupole_coupling_size_MHz": 1.61, "highest_NQR_line_MHz": 0.345}, "Pd": {"Vzz_1e21_V_per_m2": 6.32, "asymmetry": 0.0, "isotope": "105Pd", "quadrupole_coupling_size_MHz": 101, "highest_NQR_line_MHz": 30.3}, "Zn": {"Vzz_1e21_V_per_m2": -2.72, "asymmetry": 0.0, "Vzz_axis": "along c (towards a neighbouring Zn)", "isotope": "67Zn", "quadrupole_coupling_size_MHz": 8.03, "highest_NQR_line_MHz": 2.41}}}, "ground_state": {"method": "r²SCAN", "program": "our DFT code", "energy_above_hull_meV_per_atom": 62, "magnetic_order": "none"}, "notes_on_the_results": {"notes": ["At Ca and Pd, a coarser mesh of k-points may change the gradient by up to a quarter, or by 0.04 × 10²¹ V/m² where it is small."]}, "run_times": {"this_property": ["Our DFT code, r²SCAN single point with electric field gradients, 2 runs (5 atoms): 21 s (2,025 k-points) and 50 s (4,608 k-points) on 4 vCPUs (Intel Xeon)."]}}